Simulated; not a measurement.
{"formula": "Mg5Ga2", "space_group": "Ibam", "property": "electron–phonon coupling and superconductivity", "method": {"name": "Harmonic phonons and their coupling to the electrons by linear response in r²SCAN, without spin–orbit coupling, and then the isotropic Eliashberg equations, with an assumed μ* of 0.13, the conventional value (arXiv:cond-mat/9604124), which we take at the phonons' root mean square energy", "program": "dft", "known_error": "In our tests on 39 superconductors it gave 0.3 to 5.5 times the measured transition temperature, and typically 1.3 times, on 20 its λ was typically 1.5 times the value inferred from experiment, and a few metals that hardly superconduct, or don't, got transitions of up to 12 K."}, "notes": ["The mesh of phonons stands for a supercell 14 Å wide. The electrons' smearing of 0.4 eV, with which the phonons were calculated, can hide a weak charge-density wave. For the sums over the Fermi surface, the phonons and their coupling were interpolated onto a much denser mesh.", "A transition temperature of zero means that none was found down to 0.1 K.", "Our own script gets the gap at 0 K, which is Δ and not 2Δ, from the isotropic transition by Mitrović's fit, the coherence length from that gap, and the penetration depth from λ and the plasma energy, as means over directions for a crystal without defects."], "caution": "Some of these results are doubtful; see the notes after them.", "structure": {"cell": {"a": 6.926, "b": 13.586, "c": 5.996}, "sites": [["Mg", "4a", 0, 0, 0.25], ["Mg", "8g", 0, 0.2324, 0.25], ["Mg", "8j", 0.1547, 0.416, 0], ["Ga", "8j", 0.2363, 0.6222, 0]], "relaxed_in": "r²SCAN", "starting_structure": "a measured one from the Crystallography Open Database"}, "values": {"electron_phonon_coupling_lambda": 0.4, "lambda_by_the_element_that_moves": {"Mg": 0.24, "Ga": 0.16}, "three_lowest_branches_share_of_lambda_percent": 18, "most_strongly_coupled_share_of_the_zone_that_gives_half_of_lambda_percent": 47, "superconducting_temperature_K": 0.26, "superconducting_temperature_at_other_mu_star_K": {"0.10": 0.62, "0.16": 0}, "superconducting_temperature_anisotropic_K": 0.29, "superconducting_temperature_by_mcmillans_formula_K": 0.3, "superconducting_temperature_by_allen_and_dynes_formula_K": 0.31, "superconducting_gap_meV": 0.039, "london_penetration_depth_nm": 45, "coherence_length_nm": 3000, "sommerfeld_coefficient_with_phonon_enhancement_mJ_per_K2_per_mol_of_formula_units": 7.7, "states_of_both_spins_at_fermi_level_per_eV_per_atom": 0.33, "plasma_energy_eV": 5.1, "root_mean_square_fermi_speed_1e6_m_per_s": 0.78, "coupling_weighted_logarithmic_mean_phonon_energy_meV": 15, "coupling_weighted_root_mean_square_phonon_energy_meV": 19, "lambda_times_mean_square_phonon_energy_meV2": 150, "phonon_energy_below_which_half_of_lambda_lies_meV": 15, "highest_phonon_energy_meV": 39}, "ground_state": {"method": "r²SCAN", "program": "dft", "energy_above_hull_meV_per_atom": 0, "magnetic_order": "none"}, "notes_on_the_results": {"notes": ["The anisotropic transition temperature is from equations that let the gap vary over the Fermi surface, and follow the density of states away from the Fermi level. At a quarter of that temperature, the middle 90% of the states at the Fermi level have gaps of 0.032 to 0.053 meV, a spread of 47% of their mean. With a transition under 1 K, that spread is unsure, and isn't among the values.", "With an eighth of the points on the mesh for the Fermi surface, λ comes out within 1%, and the transition within 0.1 K. The full mesh's density of states is within 3% of the converged one. The phonons' own mesh wasn't refined. The phonons were calculated directly at none of the wavevectors that would double the primitive cell, so an instability there could be missed."]}, "run_times": {"this_property": ["r²SCAN single point (14 atoms, 32 k-points): 8 s on 4 vCPUs (Intel Xeon).", "r²SCAN single point (14 atoms, 320 k-points): 7 s on 16 vCPUs (AMD EPYC).", "r²SCAN relaxation (14 atoms, 128 k-points, 2 steps): 11 s on 16 vCPUs (Intel Xeon).", "r²SCAN DFPT electron–phonon coupling with its ground state, Boltzmann resistivity and Eliashberg equations (14 atoms, 72 k-points, 9-point q-mesh, 1,944-point fine k- and q-mesh): 1.8 h on 60 vCPUs (Intel Xeon).", "Together these used 106 vCPU-hours."]}}